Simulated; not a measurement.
{"formula": "Sr2Co(CO3)F5", "space_group": "P2_1/c", "property": "spin–orbit splittings at the band edges", "method": {"name": "r²SCAN with spin–orbit coupling", "program": "dft", "known_error": "In our tests on 11 semiconductors with no atom heavier than tellurium, r²SCAN's split-off energies were typically 5% under the measured ones (in Carrier and Wei, arXiv:cond-mat/0403409), while its gaps are usually too narrow, and its spin splittings have had only one test against measurement (Sakano et al., arXiv:1205.3005)."}, "notes": ["The bands, and so the gap, were made self-consistent with spin–orbit coupling, with no atom moved.", "The crystal has an inversion, which with time reversal keeps every level twofold, so no band's spins are split.", "Coordinates of k are in the reciprocal axes of the conventional cell.", "The remaining notes are on the crystal's structure and ground state.", "In a compound of low-spin Fe, Co or Ni without moments, the gap in r²SCAN+U can be too wide as well as too narrow."], "values": {"r²SCAN_gap_without_the_coupling_eV": 2.6, "r²SCAN_gap_with_the_coupling_eV": 2.59, "valence_top_at": "near k = (0.25, 0, −0.33)", "conduction_bottom_at": "near k = (0.46, 0, −0.25)", "valence_spin_splitting_meV": 0, "valence_spin_splitting_coefficient_α_eV_Å": 0, "conduction_spin_splitting_meV": 0, "conduction_spin_splitting_coefficient_α_eV_Å": 0}, "structure": {"cell": {"a": 5.471, "b": 8.708, "c": 13.425, "beta": 105.57}, "sites": [["Sr", "4e", 0.1917, 0.1089, 0.4028], ["Sr", "4e", 0.1916, 0.6387, 0.4118], ["Co", "4e", 0.2983, 0.6308, 0.6667], ["C", "4e", 0.3312, 0.126, 0.6426], ["O", "4e", 0.0957, 0.1211, 0.5908], ["O", "4e", 0.3788, 0.1319, 0.7422], ["O", "4e", 0.5037, 0.1251, 0.5945], ["F", "4e", 0.0197, 0.1298, 0.9332], ["F", "4e", 0.1773, 0.0294, 0.228], ["F", "4e", 0.1676, 0.7208, 0.2349], ["F", "4e", 0.3868, 0.7158, 0.0873], ["F", "4e", 0.4094, 0.009, 0.0853]], "relaxed_in": "r²SCAN+U (U = 2.3 eV on Co)", "starting_structure": "a calculated one from the Alexandria database"}, "ground_state": {"method": "r²SCAN+U", "program": "dft", "energy_above_hull_meV_per_atom": 37, "magnetic_order": "none"}, "notes_on_the_results": {"notes": ["Without the coupling, neither edge is a threefold level that lies clear of the other bands, so no split-off energy is given."]}, "run_times": {"this_property": ["r²SCAN single point, 2 runs (48 atoms): 13 s (72 k-points) and 15 s (20 k-points) on 16 vCPUs.", "r²SCAN single point with band energies, 2 runs (48 atoms, 20 k-points): 18 s (bands at 54 k-points) and 29 s (bands at 50 k-points) on 16 vCPUs.", "r²SCAN+SOC single point with band energies (48 atoms, 20 k-points, with a search for the band edges over many further k-points): 49 s on 16 vCPUs (Intel Xeon).", "Together these used 33 vCPU-minutes."]}}